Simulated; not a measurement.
{"formula": "CsAlH4", "space_group": "Pnma", "property": "electric field gradients and quadrupole couplings", "method": {"name": "r²SCAN", "program": "dft", "known_error": "In our tests on 74 crystals, 83 quadrupole couplings of various elements lay typically 10% from the measured ones, and within 25% four times in five, though small ones can be far off."}, "notes": ["The gradients are for atoms at rest. Vzz is the tensor's principal value of largest size. A coupling is the size of eQVzz/h, for the isotope's tabulated quadrupole moment Q (Stone, IAEA, INDC(NDS)-0833, 2021). A site's number counts its element's sites in the structure's order.", "Our tests had no ²H.", "The remaining notes are on the crystal's structure and ground state.", "The gap in r²SCAN is typically 20 to 30% too narrow, by our tests."], "values": {"sites": {"Cs": {"Vzz_1e21_V_per_m2": -2.18, "asymmetry": 0.69, "isotope": "133Cs", "quadrupole_coupling_size_MHz": 0.181, "highest_NQR_line_MHz": 0.037}, "Al": {"Vzz_1e21_V_per_m2": -0.51, "asymmetry": 0.31, "Vzz_axis": "at 22° to the line to its nearest atom, an H", "isotope": "27Al", "quadrupole_coupling_size_MHz": 1.8, "highest_NQR_line_MHz": 0.531}, "H1": {"Vzz_1e21_V_per_m2": 0.91, "asymmetry": 0.01, "isotope": "2H", "quadrupole_coupling_size_MHz": 0.063, "highest_NQR_line_MHz": 0.047}, "H2": {"Vzz_1e21_V_per_m2": 0.96, "asymmetry": 0.0, "isotope": "2H", "quadrupole_coupling_size_MHz": 0.066, "highest_NQR_line_MHz": 0.05}, "H3": {"Vzz_1e21_V_per_m2": 0.87, "asymmetry": 0.03, "isotope": "2H", "quadrupole_coupling_size_MHz": 0.06, "highest_NQR_line_MHz": 0.046}}}, "structure": {"cell": {"a": 9.949, "b": 6.029, "c": 7.882}, "sites": [["Cs", "4c", 0.1809, 0.25, 0.1621], ["Al", "4c", 0.065, 0.25, 0.6847], ["H", "4c", 0.1902, 0.25, 0.5521], ["H", "4c", 0.4194, 0.25, 0.9088], ["H", "8d", 0.0785, 0.0324, 0.8064]], "relaxed_in": "r²SCAN", "starting_structure": "a calculated one from the Materials Cloud three-dimensional crystals database, as copied in the data set Massive Atomic Diversity"}, "ground_state": {"method": "r²SCAN", "program": "dft", "energy_above_hull_meV_per_atom": 0, "magnetic_order": "none"}, "notes_on_the_results": {"notes": ["By Löwdin's projections, Al's p orbital along the axis of Vzz holds 0.64 electrons, and the two across it 0.60 each on average. These counts move charge from anions to cations, so they compare only between sites with like neighbours, and to about 0.03 electron. In our tests an imbalance of under 0.2 electron followed the gradient poorly."]}, "run_times": {"this_property": ["r²SCAN single point with electric field gradients (24 atoms, 80 k-points): 5 s on 16 vCPUs (AMD EPYC).", "r²SCAN single point (24 atoms, 80 k-points): 6 s on 16 vCPUs (AMD EPYC).", "Together these used 2.9 vCPU-minutes."]}}